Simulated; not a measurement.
{"material": "amorphous SiO₂/largely crystalline HfO₂ with an oxide layer of 50% La and 50% Sc", "family": "dipole layers between amorphous silica and largely crystalline hafnia", "design": {"dopant": "La", "codopant": "Sc", "share": 50}, "added_cations_1e14_per_cm2": {"La": 3.63, "Sc": 3.63}, "method": "Learned potentials made this structure. NEP89 quenched the two films, and PET-MAD relaxed them, and then, with every mass set to 25 u, melted the middle of the stack at 5000 K, held it at 3200 K for 4.5 ps, cooled it to 1400 K in 9 ps and then to 100 K, and relaxed it. r²SCAN at 500 eV (PAW, Γ point, dipole correction) then relaxed it for up to 12 steps, towards 0.12 eV/Å. Atoms tagged 0 stayed where the potentials put them, and those tagged 2 moved as one body. The undoped stacks' and crystalline oxides' values were calculated beforehand in the DFT code, with the same PAW files. A threshold shift is the vacuum step of a blank, which is the same stack with a layer of HfO₂, less this stack's.", "check_against_measurements": "This method missed its check: for six elements, differences between mean shifts were 0.32 V off, where 0.25 was allowed and predicting no change gives 0.44. That supports a large change's direction, and not its size. The other quantities are unchecked. Measured with Sc alone, in other stacks: −0.05 V for a whole film of its oxide, with fixed charge taken out (Adachi et al., ECS Transactions 11(4), 157, 2007).", "limits": "There is no silicon channel, gate metal or fixed charge, and the layer was put at the interface by hand. The potentials have no explicit long-range electrostatics. PET-MAD's energies favour large dipoles more than r²SCAN's do, so it probably exaggerates differences between layers. The slab's free faces can set its gap. The melt's height is fixed by an assumed volume for each oxide, which the added thickness mostly repeats.", "note": "This is one small glass. Its step scatters from glass to glass by 0.6 to 1.2 V, depending on the layer, so only the mean of many is a prediction. A state's shares are as the DFT code divides it among the atoms, and another division would give other shares.", "zero_of_the_shifts": "The blank only adds HfO₂ to HfO₂, which should shift nothing, yet its vacuum step lies 0.26 ± 0.05 V from that of the stack with no layer, for an unknown cause. So the zero of these shifts is unsure by about that much, and those from the blank were mostly more negative than the measured ones.", "threshold_shift_of_all_cells_V": {"mean": -0.437, "standard_error": 0.065, "cells": 128, "mean_from_the_stack_with_no_layer": -0.172}, "r2SCAN": {"vacuum_step_hafnia_less_silica_eV": -1.363, "slab_gap_eV": 3.941, "highest_filled_state_shares": {"O": 0.95, "Si": 0.02, "Hf": 0.01, "Sc": 0.01, "La": 0.01}, "lowest_empty_state_shares": {"O": 0.37, "Si": 0.0, "Hf": 0.47, "Sc": 0.16, "La": 0.0}, "threshold_shift_V": -0.414, "largest_force_left_eV_per_angstrom": 0.089, "dopants": {"La": {"effective_coordination_number": 5.2, "oxygen_bond_angstrom": 2.419, "share_of_its_oxygens_on_Si": 0.67, "share_of_its_oxygens_on_Hf": 0.5}, "Sc": {"effective_coordination_number": 5.15, "oxygen_bond_angstrom": 2.103, "share_of_its_oxygens_on_Si": 0.44, "share_of_its_oxygens_on_Hf": 0.56}}, "Si_O_Si_bridges": 38, "oxygens_on_one_Si": 20, "O_O_bonds": 0}, "structure_from_the_learned_potentials": {"cell_angstrom": [10.5, 10.5, 30.0], "elements": "O O Si O Si Si Si O O O O Si O O O O O O O Si O Si O Si O Si Si O O Si O Si O O O O O Si O O Si O Si Si O O Si O O O O Si Si O O O Si O Si O O O O O O O O Si O Si Si O O O O O Hf O O Hf Hf Hf O O Hf O O O O O Hf O O Hf Hf Hf Hf O O O O O Hf O Hf O O O Hf O O O O O O O Hf Hf Hf Hf Hf O Hf Hf O O O O O O Hf O O Hf O O O Hf O O Hf O O O Sc O O La O O O O La La Sc O O O La O O Sc O Sc", "tags": "10101110010010010110101010010010010000111011101000000100111001110110001011212111111121122221121212111121122121122222111111212111111121111221111111111111111111111111", "positions_angstrom": [[3.369, 1.213, 10.285], [4.858, 1.587, 7.923], [5.039, 6.898, 9.813], [4.294, 5.002, 7.001], [7.282, 5.237, 12.502], [2.092, 0.371, 11.005], [2.99, 6.039, 11.903], [9.667, 4.363, 6.405], [8.791, 8.791, 8.549], [0.904, 1.51, 11.04], [9.619, 6.216, 8.069], [8.195, 3.984, 7.026], [4.35, 5.933, 10.93], [8.882, 0.385, 5.454], [7.023, 5.058, 6.67], [9.118, 2.844, 11.008], [2.601, 3.229, 6.189], [3.983, 6.546, 18.222], [6.45, 2.724, 10.405], [2.325, 1.642, 6.29], [1.492, 9.557, 10.244], [7.65, 1.052, 6.3], [2.502, 10.269, 12.428], [9.894, 7.629, 8.805], [6.496, 6.669, 12.72], [5.708, 5.776, 7.258], [1.197, 8.036, 6.529], [0.444, 8.659, 12.549], [0.794, 8.129, 8.127], [0.125, 5.529, 6.975], [5.969, 8.012, 10.582], [8.999, 10.402, 8.554], [2.305, 1.253, 7.893], [3.316, 6.845, 13.293], [0.942, 1.291, 5.547], [7.701, 0.554, 7.852], [5.988, 5.991, 8.845], [3.509, 1.893, 8.8], [6.091, 6.918, 16.786], [6.151, 9.392, 12.877], [4.447, 6.498, 16.69], [0.524, 9.231, 5.677], [6.757, 8.131, 12.034], [6.702, 8.407, 17.293], [6.353, 4.162, 13.249], [8.339, 3.732, 8.623], [2.925, 1.495, 14.623], [3.242, 3.494, 8.809], [4.696, 9.592, 7.366], [5.389, 7.23, 6.596], [7.774, 2.646, 6.247], [4.857, 0.524, 6.665], [4.173, 8.086, 7.274], [7.626, 4.979, 10.93], [3.883, 7.493, 8.767], [3.593, 0.827, 5.681], [7.81, 3.521, 10.175], [6.489, 9.534, 16.171], [0.968, 8.237, 11.086], [1.544, 5.079, 7.635], [6.196, 0.616, 5.766], [8.319, 8.419, 12.303], [2.623, 4.493, 12.177], [10.178, 7.526, 10.374], [0.556, 6.672, 5.908], [9.156, 0.39, 10.07], [8.693, 5.317, 13.302], [10.387, 0.167, 6.034], [2.803, 8.039, 6.413], [2.924, 4.26, 7.404], [9.776, 1.358, 11.196], [10.269, 0.291, 7.644], [7.77, 2.894, 20.108], [8.45, 1.192, 21.79], [6.092, 4.694, 22.722], [5.189, 1.125, 17.861], [1.817, 6.441, 23.699], [2.539, 2.817, 21.805], [2.32, 3.329, 17.954], [5.776, 5.931, 19.012], [6.89, 1.106, 16.541], [1.474, 9.844, 19.654], [8.899, 7.035, 15.378], [8.479, 8.125, 21.759], [9.502, 1.192, 23.477], [2.631, 9.895, 18.041], [7.97, 9.924, 20.121], [6.09, 1.194, 22.73], [8.288, 2.942, 23.824], [3.147, 8.192, 23.661], [6.98, 6.446, 22.104], [5.751, 8.662, 18.578], [2.664, 6.564, 21.875], [1.817, 9.938, 23.703], [3.996, 8.236, 21.81], [6.981, 2.943, 22.105], [1.709, 2.837, 19.766], [8.286, 6.436, 23.819], [9.512, 9.697, 15.006], [5.016, 4.179, 19.063], [10.12, 6.258, 19.459], [5.047, 6.366, 20.992], [9.504, 4.692, 23.464], [10.442, 9.144, 18.356], [4.356, 10.139, 18.868], [3.143, 1.19, 23.65], [0.066, 2.934, 22.761], [0.815, 6.418, 16.851], [6.981, 9.944, 22.107], [7.526, 5.043, 18.107], [3.122, 1.133, 19.918], [8.286, 9.938, 23.83], [0.065, 6.44, 22.764], [0.064, 9.938, 22.772], [6.09, 8.194, 22.731], [0.777, 4.687, 24.537], [3.925, 4.633, 21.715], [4.044, 1.201, 21.854], [1.971, 6.504, 14.924], [4.463, 3.18, 17.308], [0.721, 4.414, 16.99], [2.337, 4.733, 20.274], [9.502, 8.192, 23.473], [8.772, 4.719, 19.6], [3.145, 4.694, 23.649], [10.383, 3.605, 18.937], [2.627, 9.96, 21.873], [0.512, 8.32, 20.616], [6.329, 3.022, 16.516], [7.35, 1.218, 14.654], [10.042, 8.263, 16.448], [5.077, 9.997, 21.008], [0.777, 1.192, 24.546], [8.836, 1.201, 19.668], [8.398, 1.103, 17.762], [4.572, 4.967, 16.224], [9.712, 3.932, 15.851], [1.816, 2.939, 23.697], [0.776, 8.187, 24.544], [7.493, 6.535, 20.108], [9.142, 8.101, 19.749], [0.382, 1.119, 19.914], [8.511, 4.747, 21.692], [4.997, 2.933, 21.359], [9.587, 7.252, 13.493], [9.55, 0.787, 12.69], [3.058, 8.357, 19.996], [0.337, 3.801, 13.505], [2.076, 7.067, 11.049], [2.675, 10.414, 15.027], [1.38, 1.807, 14.141], [3.494, 2.274, 15.882], [7.536, 4.85, 15.678], [4.715, 3.13, 11.948], [8.068, 10.262, 13.68], [0.689, 6.065, 13.464], [1.051, 8.299, 15.065], [1.796, 4.518, 15.316], [4.106, 9.127, 13.888], [3.67, 7.492, 15.725], [4.06, 1.625, 13.462], [1.686, 6.696, 20.043], [8.23, 8.13, 17.765], [0.818, 10.166, 13.948]]}, "structure_after_r2SCAN": {"cell_angstrom": [10.5, 10.5, 30.0], "elements": "O O Si O Si Si Si O O O O Si O O O O O O O Si O Si O Si O Si Si O O Si O Si O O O O O Si O O Si O Si Si O O Si O O O O Si Si O O O Si O Si O O O O O O O O Si O Si Si O O O O O Hf O O Hf Hf Hf O O Hf O O O O O Hf O O Hf Hf Hf Hf O O O O O Hf O Hf O O O Hf O O O O O O O Hf Hf Hf Hf Hf O Hf Hf O O O O O O Hf O O Hf O O O Hf O O Hf O O O Sc O O La O O O O La La Sc O O O La O O Sc O Sc", "tags": "10101110010010010110101010010010010000111011101000000100111001110110001011212111111121122221121212111121122121122222111111212111111121111221111111111111111111111111", "positions_angstrom": [[3.411, 1.236, 10.281], [4.858, 1.587, 7.923], [5.083, 6.962, 9.794], [4.294, 5.002, 7.001], [7.33, 5.428, 12.423], [2.093, 0.45, 10.941], [3.065, 6.189, 11.904], [9.667, 4.363, 6.405], [8.791, 8.791, 8.549], [0.916, 1.587, 10.883], [9.619, 6.216, 8.069], [8.195, 3.984, 7.026], [4.425, 6.039, 10.957], [8.882, 0.385, 5.454], [7.023, 5.058, 6.67], [9.14, 2.931, 10.985], [2.601, 3.229, 6.189], [4.064, 6.994, 18.151], [6.465, 2.832, 10.461], [2.325, 1.642, 6.29], [1.57, 9.608, 10.183], [7.65, 1.052, 6.3], [2.474, 10.453, 12.405], [9.894, 7.629, 8.805], [6.57, 6.87, 12.65], [5.708, 5.776, 7.258], [1.197, 8.036, 6.529], [0.472, 8.833, 12.462], [0.794, 8.129, 8.127], [0.125, 5.529, 6.975], [6.005, 8.133, 10.498], [8.999, 10.402, 8.554], [2.305, 1.253, 7.893], [3.382, 7.07, 13.245], [0.942, 1.291, 5.547], [7.701, 0.554, 7.852], [5.988, 5.991, 8.845], [3.509, 1.893, 8.8], [6.147, 7.35, 16.684], [6.173, 9.593, 12.781], [4.507, 6.913, 16.612], [0.524, 9.231, 5.677], [6.791, 8.332, 11.95], [6.767, 8.838, 17.178], [6.397, 4.381, 13.198], [8.339, 3.732, 8.623], [2.972, 1.735, 14.618], [3.242, 3.494, 8.809], [4.696, 9.592, 7.366], [5.389, 7.23, 6.596], [7.774, 2.646, 6.247], [4.857, 0.524, 6.665], [4.173, 8.086, 7.274], [7.686, 5.098, 10.873], [3.883, 7.493, 8.767], [3.593, 0.827, 5.681], [7.829, 3.607, 10.18], [6.587, 9.936, 16.018], [1.007, 8.315, 11.039], [1.544, 5.079, 7.635], [6.196, 0.616, 5.766], [8.348, 8.653, 12.208], [2.684, 4.654, 12.226], [10.209, 7.558, 10.373], [0.556, 6.672, 5.908], [9.15, 0.442, 10.056], [8.736, 5.545, 13.231], [10.387, 0.167, 6.034], [2.803, 8.039, 6.413], [2.924, 4.26, 7.404], [9.804, 1.448, 11.132], [10.269, 0.291, 7.644], [7.843, 3.395, 20.027], [8.542, 1.699, 21.701], [6.182, 5.201, 22.634], [5.279, 1.543, 17.732], [1.907, 6.948, 23.61], [2.632, 3.32, 21.726], [2.411, 3.732, 17.898], [5.849, 6.363, 18.921], [6.979, 1.52, 16.416], [1.523, 10.315, 19.481], [8.938, 7.351, 15.281], [8.567, 8.619, 21.667], [9.592, 1.699, 23.388], [2.735, 10.397, 17.924], [8.07, 10.425, 20.033], [6.18, 1.701, 22.641], [8.378, 3.449, 23.735], [3.237, 8.699, 23.572], [7.07, 6.953, 22.015], [5.828, 9.14, 18.456], [2.749, 7.072, 21.785], [1.907, 10.445, 23.614], [4.074, 8.747, 21.724], [7.071, 3.45, 22.016], [1.802, 3.302, 19.705], [8.376, 6.943, 23.731], [9.554, 10.008, 14.97], [5.101, 4.609, 18.936], [10.208, 6.744, 19.42], [5.136, 6.85, 20.894], [9.594, 5.199, 23.376], [10.545, 9.54, 18.219], [4.434, 10.602, 18.799], [3.233, 1.697, 23.562], [0.156, 3.441, 22.672], [0.845, 6.745, 16.786], [7.071, 10.451, 22.019], [7.616, 5.506, 18.022], [3.219, 1.623, 19.839], [8.376, 10.445, 23.741], [0.155, 6.946, 22.675], [0.154, 10.445, 22.684], [6.18, 8.701, 22.642], [0.867, 5.194, 24.448], [4.006, 5.138, 21.63], [4.137, 1.703, 21.771], [2.035, 6.79, 14.839], [4.532, 3.567, 17.204], [0.777, 4.754, 16.912], [2.424, 5.226, 20.177], [9.592, 8.699, 23.384], [8.857, 5.209, 19.521], [3.235, 5.201, 23.56], [10.462, 4.064, 18.898], [2.749, 10.456, 21.808], [0.588, 8.831, 20.524], [6.383, 3.418, 16.373], [7.462, 1.57, 14.527], [10.102, 8.569, 16.352], [5.186, 10.496, 20.919], [0.867, 1.699, 24.457], [8.917, 1.709, 19.572], [8.462, 1.576, 17.676], [4.619, 5.379, 16.153], [9.759, 4.266, 15.792], [1.906, 3.446, 23.608], [0.866, 8.693, 24.456], [7.576, 7.01, 20.019], [9.216, 8.577, 19.656], [0.458, 1.582, 19.794], [8.605, 5.248, 21.608], [5.086, 3.444, 21.283], [9.622, 7.482, 13.381], [9.635, 0.911, 12.642], [3.142, 8.87, 19.894], [0.386, 4.063, 13.451], [2.115, 7.145, 11.011], [2.631, 10.693, 15.052], [1.494, 2.1, 13.998], [3.523, 2.644, 15.794], [7.599, 5.251, 15.586], [4.776, 3.233, 12.015], [8.076, 10.497, 13.657], [0.738, 6.316, 13.409], [1.078, 8.571, 14.952], [1.867, 4.823, 15.265], [4.14, 9.476, 13.854], [3.687, 7.865, 15.652], [4.199, 1.635, 13.53], [1.756, 7.183, 19.953], [8.292, 8.565, 17.668], [0.836, 10.417, 13.87]]}, "run_times": ["melt and quench of 2 cells with the learned potential PET-MAD, 64 runs (164 atoms): 2,180 to 5,998 s each on 4 vCPUs (AMD EPYC, Intel Xeon).", "r²SCAN relaxation, 128 runs (164 atoms): 141 to 934 s each on 16 vCPUs (AMD EPYC, Intel Xeon).", "HSE06 single point, 4 runs (164 atoms): 595 to 769 s each on 16 vCPUs (AMD EPYC, Intel Xeon)."]}